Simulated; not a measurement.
{"fragment": "cyclo[CCCHCHCHCH]", "formula": "C6H4", "covered_by": "Si*, 18 in the cell, or 14.5 a nm²", "face": "tetragonal WSi₂(112)", "about": "Part of a network of reactions for the thermal atomic layer deposition of WSi2 on itself. The slab was cut from the crystal at rev-vdW-DF2's lattice (a = 3.226, c = 7.858 Å), and is 8.4 Å thick, with its lowest 57% of atoms held and Si outermost. In rev-vdW-DF2 it had the lowest surface energy of 19 endings of 9 low-index faces that aren't polar, each in its smallest cell, at chemical potentials midway between those of the film's equilibria with its two neighbouring solids. In rev-vdW-DF2's tests of this slab with Cl, CO and an adatom, a finer k-mesh than the energies' moved an energy of adsorption by up to 0.005 eV (0.3%), a wider cell (where the site was the same) by 0.04 eV (2.4%), and more held layers by 0.09 eV (5.5%), where the percentages are of those energies' mean size. Its outer atoms shift off their symmetric places, in patterns that lie within 0.02 eV a cell of one another. The film is taken to be this form of the crystal, though it may grow in another, or be amorphous.", "method": "Plane-wave PAW DFT in our DFT code. rev-vdW-DF2 made the structures and vibrations, from starts that learned potentials proposed, and r²SCAN+rVV10, optB88-vdW and RPBE are single points on those structures. optB88-vdW is close kin to rev-vdW-DF2, so their agreement shows little. RPBE has no dispersion, so it binds large fragments too weakly, to the slab and to each other. A star marks what is adsorbed. Energies are electronic, with no zero-point energy unless they say so. PET-MAD ran with D3 dispersion. The slab is W24Si60, with its lowest 48 atoms held, in a cell of 1.24 nm² by 30 Å, with a dipole correction. Its k-mesh is 2×2 shifted for structures and 3×3 for energies, which are extrapolated from a Gaussian smearing of 0.2 eV. Each energy had a search for lower electronic states. rev-vdW-DF2's also tested for a magnet, and the other methods have spin only where it found one. In a bond or a structure the slab's atoms are marked (s) and the layer's (l), and z is from the slab's highest atom under the layer alone. Atoms count as bonded within 1.22 times the sum of their covalent radii plus 0.1 Å, and hollows of different stacking aren't told apart. Wavenumbers are with the slab held still, so by the reduced mass the stretch of a bond to one of its atoms is too low, by up to about half where that atom is much the lighter. The layer is held still too, so the stretch of a heavy atom's bond to one of its light atoms can be several times too low. The layer serves as the surface. Its atoms stay near their places in the lowest arrangement found in which all touch the slab, and none of the slab's moves by over about 1.8 Å. Each energy is taken against that layer alone. Whatever the equation names is added to the whole layer. Whether such a layer would form, or last at a process's temperature, isn't tested here.", "the_layer_alone_in_rev-vdW-DF2": {"copies_by_their_bonds": {"Si to 1 Si": 7, "Si to 2 Si and 1 W": 6, "Si to 2 Si": 2, "Si to 1 Si and 1 W": 1, "Si to 3 Si and 1 W": 1, "Si to 3 Si": 1}, "contacts_of_bonding_length_between_copies": {"Si–Si": 27}, "it_rebuilds_the_face": "It moves atoms of the slab by up to about 1.4 Å."}, "known_errors": ["Against 9 binding energies of H, O and small molecules on Ru, Rh and Ir, derived from measurements, the mean absolute error was 0.33 eV (29% of the mean size) in rev-vdW-DF2, 0.49 (43%) in r²SCAN+rVV10, 0.33 (29%) in optB88-vdW and 0.29 (25%) in RPBE. In rev-vdW-DF2, all of them were too strong. RPBE's error is mostly that of NH₃ and two alkanes, which it binds too weakly or not at all. In rev-vdW-DF2, 7 differences between them of over 0.2 eV (0.61 on average) were 25% off, and 100% had the right sign. So rev-vdW-DF2 missed our pass mark (0.2 eV and 25%, with differences under 50% off and 85% right in sign). Trends between faces are barely tested. No measured case had a halogen, a precursor or a large ligand, or was on Mo or a compound.", "That check is of clean faces. Among spectators only two values were checked, water's binding among O on Ru and CO's barrier to burning among O on Rh (with 0.44 of a layer, against the measured 0.5), and the mean absolute error was 0.18 eV (20% of the mean size) in rev-vdW-DF2, 0.33 (37%) in r²SCAN+rVV10, 0.18 (21%) in optB88-vdW and 0.27 (30%) in RPBE. These are too few for a pass.", "A lower arrangement may exist. A fragment that is no step's reactant has seldom had such a start.", "Of 161 random states and tops on covered faces, a search twice as long from another seed found one lower by over 0.1 eV for 29 (18%), by 1.12 eV at most, and only a higher one for 25. It found one for 1 of the 2 that had none.", "In 14 random cases with no spin in the narrower cells, VASP's r²SCAN+rVV10 gave the saddles' heights over their two ends within 0.008 eV of this program's on average (1.0% of their mean size), and 0.04 eV at worst."], "search": "The learned potential PET-MAD relaxed 112 starts, and then 96 changes to the lowest. Another learned potential relaxed the lowest again, with more starts. DFT relaxed 3 of the proposed structures.", "reaction": "6 CH4(g) → cyclo[CCCHCHCHCH]* + 10 H2(g)", "its_energy_eV": {"covered": {"rev-vdW-DF2": 5.49, "r²SCAN+rVV10": 6.33, "optB88-vdW": 5.1, "RPBE": 6.95, "range": "1.85 eV, 31% of their mean size (1.23 eV without RPBE)", "signs": "agree"}, "clean": {"rev-vdW-DF2": 6.39, "r²SCAN+rVV10": 7.24, "optB88-vdW": 6.25, "RPBE": 7.74}}, "rise_from_the_clean_face_eV": {"rev-vdW-DF2": -0.9, "r²SCAN+rVV10": -0.91, "optB88-vdW": -1.16, "RPBE": -0.79, "range": "0.37 eV, 39% of their mean size (0.26 eV without RPBE)", "signs": "agree"}, "in_rev-vdW-DF2": {"bonded": "C to 1 Si (×2)", "bonded_on_the_clean_face": "C to 1 Si (×2)", "bonds_to_the_slab_Å": {"C1–Si(l)": [1.9], "C2–Si(l)": [1.9]}, "own_bonds_Å": {"C1–C2": 1.43, "C2–C3": 1.4, "C3–C5": 1.4, "C5–C7": 1.39, "C1–C9": 1.4, "C7–C9": 1.4}, "bader_charge_e": -1.33, "bader_charges_e": {"C1": -0.68, "C2": -0.7, "C3": -0.02, "C5": -0.01, "C7": -0.01, "C9": -0.01}, "work_function_eV": {"the_layer_alone": 4.77, "with_it": 4.34}, "structure_Å": "C1 0.00 0.00 3.89; C2 -0.86 -1.10 3.57; C3 -1.89 -1.44 4.45; H4 -2.56 -2.27 4.21; C5 -2.09 -0.71 5.63; H6 -2.91 -0.98 6.30; C7 -1.26 0.36 5.94; H8 -1.42 0.94 6.85; C9 -0.22 0.71 5.07; H10 0.42 1.56 5.32; Si(l) 1.25 0.49 2.54; Si(l) -0.56 -2.14 2.00"}, "doubts": ["Some of these results are doubtful; see the notes after them."], "notes_on_the_results": {"doubts": ["cyclo[CCCHCHCHCH]* moves distant atoms of the slab or the layer by up to 0.59 Å, so its energy may include a change of the face itself.", "In rev-vdW-DF2 1 of 3 starts of cyclo[CCCHCHCHCH]* didn't stay as they were. The lowest of those moved an atom of the surface by 1.8 Å, 0.77 eV above the given state."]}, "run_times": ["a search for a fragment's layers with the learned potential PET-MAD (113 atoms): 3,032 s on 16 vCPUs (AMD EPYC).", "anneals by molecular dynamics, and relaxations with a learned potential, and not DFT (102 atoms): 103 s on one shared H100.", "relaxations with a learned potential, and not DFT, 2 runs (102 to 112 atoms): 2 to 18 s each on one shared H100.", "rev-vdW-DF2 relaxation of a slab in our DFT code, 8 runs (102 to 112 atoms): 54 to 279 s each on 16 vCPUs (AMD EPYC, Intel Xeon).", "rev-vdW-DF2 single point on a slab in our DFT code, with a search for lower electronic states, 4 runs (102 to 112 atoms): 35 to 407 s each on 16 vCPUs (AMD EPYC, Intel Xeon).", "a search for a fragment's poses with the learned potential PET-MAD (112 atoms): 1,483 s on 16 vCPUs (Intel Xeon).", "r²SCAN+rVV10 single point on a slab in our DFT code, with a search for lower electronic states, 2 runs (102 to 112 atoms): 143 to 178 s each on 16 vCPUs (AMD EPYC).", "optB88-vdW single point on a slab in our DFT code, with a search for lower electronic states, 2 runs (102 to 112 atoms): 116 to 178 s each on 16 vCPUs (Intel Xeon).", "RPBE single point on a slab in our DFT code, with a search for lower electronic states, 2 runs (102 to 112 atoms): 34 to 43 s each on 16 vCPUs (AMD EPYC).", "rev-vdW-DF2 force constants of an adsorbate by finite differences in our DFT code, 2 runs (112 atoms): 517 to 530 s each on 16 vCPUs (AMD EPYC)."]}